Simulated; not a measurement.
{"fragment": "cyclo[CH2CH2CH2CH2CH]", "formula": "C5H9", "face": "Pt(111)", "about": "Part of a network of reactions for the thermal atomic layer deposition of Pt on itself. The slab was cut from the crystal at rev-vdW-DF2's lattice (a = 3.954 Å), and is 6.8 Å thick, with its lowest 50% of atoms held. In rev-vdW-DF2's tests of this slab with Cl, CO and an adatom, a finer k-mesh than the energies' moved an energy of adsorption by up to 0.02 eV (1.5%), a wider cell (where the site was the same) by 0.03 eV (1.7%), and more held layers by 0.04 eV (2.7%), where the percentages are of those energies' mean size.", "method": "Plane-wave PAW DFT. rev-vdW-DF2 made the structures and vibrations, from starts that learned potentials proposed, and r²SCAN+rVV10, optB88-vdW and RPBE are single points on those structures. optB88-vdW is close kin to rev-vdW-DF2, so their agreement shows little, and RPBE has no dispersion, so it binds large fragments too weakly. A star marks what is adsorbed. Each fragment is alone in its cell on a clean face, where a film that grows is crowded and rough. Energies are electronic, with no zero-point energy unless they say so. The slab is Pt76, with its lowest 38 atoms held, in a cell of 1.29 nm² by 25 Å, with a dipole correction. Its k-mesh is 2×2 shifted for structures and 3×3 shifted for energies, which are extrapolated from a Gaussian smearing of 0.2 eV. Each energy had a search for lower electronic states. rev-vdW-DF2's also tested for a magnet, and the other methods have spin only where it found one. Free molecules and solids were relaxed in rev-vdW-DF2 too, in cells and meshes of their own, and each method has one cutoff for them and the slab. Atoms count as bonded within 1.22 times the sum of their covalent radii plus 0.1 Å, and hollows of different stacking aren't told apart. Wavenumbers are with the slab held still, so by the reduced mass the stretch of a bond to one of its atoms is too low, by up to about half where that atom is much the lighter.", "search": "The learned potential PET-MAD relaxed 112 starts, which were made by docking it at random sites. It then tried 96 changes to the lowest. Another learned potential relaxed 144 more starts. DFT relaxed 4 of the proposed structures.", "known_errors": ["Against 9 binding energies of H, O and small molecules on Ru, Rh and Ir, derived from measurements, the mean absolute error was 0.33 eV (29% of the mean size) in rev-vdW-DF2, 0.49 (43%) in r²SCAN+rVV10, 0.33 (29%) in optB88-vdW and 0.29 (25%) in RPBE. In rev-vdW-DF2, all of them were too strong. RPBE's error is mostly that of NH₃ and two alkanes, which it binds too weakly or not at all. In rev-vdW-DF2, 7 differences between them of over 0.2 eV (0.61 on average) were 25% off, and 100% had the right sign. So rev-vdW-DF2 missed our pass mark (0.2 eV and 25%, with differences under 50% off and 85% right in sign). Trends between faces are barely tested. No measured case had a halogen, a precursor or a large ligand, or was on Mo or a compound.", "A random 75 early fragments were searched again, about three times as hard and from another seed. In rev-vdW-DF2 that found a state over 0.1 eV lower (3% of a mean formation energy) in 6 of them, by at most 0.8 eV. The larger ones among them had had about 50 to 65 starts on PET-MAD, where later ones have 112."], "first_starts_that_became_something_else_on_PET-MAD": {"cyclo[CH2CH2CH2CHCH]* + H*": 4}, "formation_energy_eV": {"reaction": "5 CH4(g) → cyclo[CH2CH2CH2CH2CH]* + 5.5 H2(g)", "rev-vdW-DF2": 3.1, "r²SCAN+rVV10": 3.37, "optB88-vdW": 3.06, "RPBE": 4.93, "range": "1.87 eV, 52% of their mean size (0.31 eV without RPBE)", "signs": "agree"}, "in_rev-vdW-DF2": {"bonded": "C to 1 Pt", "bonds_to_the_slab_Å": {"C1–Pt(s)": [2.12]}, "own_bonds_Å": {"C1–C3": 1.52, "C3–C6": 1.54, "C6–C9": 1.55, "C1–C12": 1.52, "C9–C12": 1.54}, "bader_charge_e": 0.11, "bader_charges_e": {"C1": -0.04, "C3": 0.03, "C6": 0.02, "C9": 0.02, "C12": 0.03}, "work_function_eV": {"clean": 5.95, "with_it": 5.27}, "d_band_centre_of_the_bonded_atoms_when_clean_eV": -2.18, "largest_move_of_a_slab_atom_Å": 0.24, "wavenumbers_cm-1": "51 64 84 128 144 238 259 452 591 635 757 772 870 874 880 899 963 1013 1014 1046 1127 1133 1165 1169 1217 1238 1251 1287 1287 1386 1398 1400 1418 2746 2776 2870 2876 2900 2905 2953 2984 2998", "poses_and_their_eV_above_it_on_the_structures_mesh": [["C to 1 Pt", 0.0], ["C to 1 Pt", 0.02]], "structure_Å": "C1 0.00 0.00 2.34; H2 -0.66 0.87 2.43; C3 -0.54 -1.25 3.02; H4 -1.37 -1.74 2.48; H5 -0.95 -0.93 4.00; C6 0.68 -2.17 3.23; H7 0.60 -2.76 4.15; H8 0.75 -2.90 2.39; C9 1.91 -1.23 3.21; H10 2.58 -1.49 2.36; H11 2.53 -1.31 4.11; C12 1.36 0.19 3.01; H13 2.04 0.86 2.47; H14 1.16 0.67 3.99; Pt(s) 0.14 -0.20 0.24"}, "run_times": ["a search for a fragment's poses with the learned potential PET-MAD (90 atoms): 740 s on 16 vCPUs (Intel Xeon).", "relaxations with a learned potential, and not DFT (90 atoms): 20 s on one shared H100.", "rev-vdW-DF2 relaxation of a slab, 5 runs (76 to 90 atoms): 85 to 266 s each on 16 vCPUs (AMD EPYC, Intel Xeon).", "rev-vdW-DF2 single point on a slab, with a search for lower electronic states, 3 runs (76 to 90 atoms): 26 to 1,657 s each on 16 vCPUs (AMD EPYC, Intel Xeon).", "r²SCAN+rVV10 single point on a slab, with a search for lower electronic states, 2 runs (76 to 90 atoms): 201 to 323 s each on 16 vCPUs (AMD EPYC, Intel Xeon).", "optB88-vdW single point on a slab, with a search for lower electronic states, 2 runs (76 to 90 atoms): 77 to 106 s each on 16 vCPUs (AMD EPYC).", "RPBE single point on a slab, with a search for lower electronic states, 2 runs (76 to 90 atoms): 43 to 88 s each on 16 vCPUs (AMD EPYC, Intel Xeon).", "rev-vdW-DF2 force constants of an adsorbate by finite differences in the DFT code, 3 runs (90 atoms): 790 to 1,450 s each on 16 vCPUs (Intel Xeon)."]}